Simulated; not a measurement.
{"formula": "Ti4InGa5", "space_group": "P4/m", "property": "electric field gradients and quadrupole couplings", "method": {"name": "r²SCAN", "program": "dft", "known_error": "In our tests on 74 crystals, 83 quadrupole couplings of various elements lay typically 10% from the measured ones, and within 25% four times in five, though small ones can be far off."}, "notes": ["The gradients are for atoms at rest. Vzz is the tensor's principal value of largest size. A coupling is the size of eQVzz/h, for the isotope's tabulated quadrupole moment Q (Stone, IAEA, INDC(NDS)-0833, 2021). A site's number counts its element's sites in the structure's order.", "Spin–orbit coupling is left out, which can move the gradients at and beside In. In our tests it moved some heavy elements' by next to nothing, and Bi's in Bi₂Se₃ by over half."], "caution": "Some of these results are doubtful; see the notes after them.", "values": {"sites": {"Ti": {"Vzz_1e21_V_per_m2": 2.62, "asymmetry": 0.74, "isotope": "49Ti", "quadrupole_coupling_size_MHz": 15.7, "highest_NQR_line_MHz": 3.16}, "In": {"Vzz_1e21_V_per_m2": -11.3, "asymmetry": 0.0, "isotope": "115In", "quadrupole_coupling_size_MHz": 210, "highest_NQR_line_MHz": 35.0}, "Ga1": {"Vzz_1e21_V_per_m2": 11.3, "asymmetry": 0.0, "Vzz_axis": "along c", "isotope": "69Ga", "quadrupole_coupling_size_MHz": 46.7, "highest_NQR_line_MHz": 23.3}, "Ga2": {"Vzz_1e21_V_per_m2": 7.38, "asymmetry": 0.97, "Vzz_axis": "at right angles to c", "isotope": "69Ga", "quadrupole_coupling_size_MHz": 30.5, "highest_NQR_line_MHz": 17.5}}}, "structure": {"cell": {"a": 6.344, "c": 4.023}, "sites": [["Ti", "4j", 0.132, 0.3117, 0], ["In", "1b", 0, 0, 0.5], ["Ga", "1c", 0.5, 0.5, 0], ["Ga", "4k", 0.1853, 0.5985, 0.5]], "relaxed_in": "r²SCAN", "starting_structure": "a calculated one from the Open Quantum Materials Database"}, "ground_state": {"method": "r²SCAN", "program": "dft", "energy_above_hull_meV_per_atom": 25, "magnetic_order": "none"}, "notes_on_the_results": {"notes": ["By Löwdin's projections, Ga1's p orbital along the axis of Vzz holds 0.56 electrons, and the two across it 0.79 each on average; Ga2's p orbital along the axis of Vzz holds 0.67 electrons, and the two across it 0.85 each on average. These counts move charge from anions to cations, so they compare only between sites with like neighbours, and to about 0.03 electron. In our tests such counts followed large changes of a gradient, but not always those of about 10%.", "At Ti and In, a coarser mesh of k-points may change the gradient by up to a quarter, or by 0.04 × 10²¹ V/m² where it is small.", "Where the asymmetry is near 1, Vzz's sign and axis say little."]}, "run_times": {"this_property": ["r²SCAN single point with electric field gradients, 2 runs (10 atoms): 11 s (1,078 k-points) and 19 s (2,268 k-points) on 16 vCPUs (AMD EPYC).", "r²SCAN single point (10 atoms, 512 k-points): 33 s on 4 vCPUs (AMD EPYC).", "Together these used 10 vCPU-minutes."]}}